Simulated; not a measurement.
{"title": "Cl₂ breaking the Ge–Ge back bond of (*Ge)₂GeF₂, on Ge(111), with one F on each top Ge atom (after 1 F₂)", "sort": "cleavage of a back bond", "process": "chemical etching, by neutral molecules or atoms in a vacuum, with no ions, light or solvent", "equation": "(*Ge)₂GeF₂ + Cl₂(g) → (*Ge)GeClF₂ + *GeCl", "notation": "A star marks an atom that is bound to the rest of the solid, a dot a dangling bond, and (g) one molecule or atom in the gas.", "surface": "Ge(111), with one F on each top Ge atom. It was made from the H-ended face, with F in place of each H. The surface had already been through (*Ge)₃GeF + F₂(g) → (*Ge)₂GeF₂ + *GeF. Each earlier step gave the lowest such product that a search found, whatever its barrier.", "molecules": ["Cl₂, chlorine"], "series": [{"series": "A molecule breaks one of a surface atom's bonds (the proton's relay: none; the surface: Ge(111), with one F on each top Ge atom; the site: 1; the bond: to *Ge (a back bond); the atom's end groups: F₂; the atom's bonds to the solid: 2; the earlier steps: 1 × F₂)", "what_changes": "the etchant", "here": "Cl₂"}, {"series": "A molecule breaks one of a surface atom's bonds (the etchant: Cl₂; the proton's relay: none; the atom's end groups: F₂; the atom's bonds to the solid: 2; the earlier steps: 1 × F₂; the kind of bond: one to the solid)", "what_changes": "the surface and its site", "here": "Ge(111), with one F on each top Ge atom; site 1; (*Ge)₂GeF₂; bond to *Ge (a back bond)"}, {"series": "A molecule breaks one of a surface atom's bonds (the etchant: Cl₂; the proton's relay: none; the surface: Ge(111), with one F on each top Ge atom; the site: 1; the atom's end groups at first: F; the kind of bond: one to the solid; the earlier steps' gas: F₂)", "what_changes": "the number of earlier steps on that atom", "here": "1, (*Ge)₂GeF₂, bond to *Ge (a back bond)"}], "method": {"slab": "The slab was cut from the bulk crystal, with 3 bilayers and an H-capped back. The lowest bilayer and its H are held. For this record DFT relaxed all but the 27 held atoms of the slab's 74 (Ge₅₄H₉F₁₁), in a periodic cell of 12.00 by 12.00 Å at 120° (1.25 nm²) that is 25 Å high.", "dft": "Plane-wave PAW DFT, with a cutoff of 570 eV (around which the plane waves fade out), a 2×2 mesh of k-points shifted from Γ by 0.5 and 0.5 of a step, Gaussian smearing of 0.01 eV and a dipole correction. Each gas is one molecule in a box, at the same cutoff. Structures were converged on r²SCAN+rVV10's own forces, to 0.03 eV/Å unless a doubt says otherwise, by our optimiser, in which a learned potential only chooses the next point. Each energy is then a single point with a search for lower electronic states, magnetic ones included. The values in HSE06-D3(BJ), rev-vdW-DF2, RPBE and ωB97M-V are such single points on r²SCAN+rVV10's structures, and not those methods' own minima or saddles. RPBE has no dispersion term, so can put a state that dispersion binds, as it does a large adsorbed molecule, far too high.", "search": "Paths were searched with the potential PET-MAD (PET-MAD-S 1.6, learned from r²SCAN without spin), with D3(BJ) added. From 2 choices of reacting atoms it relaxed 80 poses with the bonds half made, tried to climb from 9 of them to saddles, and drove the bonds from 26 other starts, and found 0 paths. The lowest paths, if any, were then tried in DFT. Each saddle has a negative curvature in DFT, and was followed down on both sides. A lower path, or another reaction altogether, may exist. Any barrier between the gas and the path's start wasn't searched for in DFT. Beside those counts, a second search from 26 new starts, with another learned potential, offered DFT no further path. Paths that begin after some other reaction were refused. That was so for 22 of the first search's tries, so another reaction may come first. The lowest product was also sought by a second search, from new starts. Products with no other broken bond were also sought from every side of the bond. The searches for paths gave DFT none of this step. In a further try DFT started again from 1 saddle of earlier searches, with the product at any like bond now counting. Of 1 start, 1 gave the step's new bonds with no other change, and none took the etchant to another atom or bond. The path that is given came from that try.", "zero_point_terms": "They are harmonic, from the vibrations of 11 atoms at and around the reacting bonds, with all the others held.", "warnings": "The optimiser's points go through the program's interface for dynamics, which can warn of a trajectory's energy whenever the search jumps to an unrelated structure. A real change of electronic state at a given structure shows against its single point, and is then listed as a doubt."}, "known_errors": ["Where 17 saddles from the same search were set against experiments, mostly for small molecules on silicon and metals, r²SCAN+rVV10's energy from the gas was off by 0.38 eV on average (70% of their mean size), and too low in 16. Against seven measured activation energies of eliminations from silanes, halodisilanes and germanes in the gas, r²SCAN+rVV10 with zero-point terms was off by 0.18 eV on average (8%), and missed our mark on the changes between like reactions (0.28 eV off, or about 100% of their mean size). On those molecules ωB97M-V (7%) and CCSD(T) (5%) met our marks. The highest step of one atom's removal didn't predict the measured activation energies of eight whole etches of Si and SiO₂, and missed our mark. Three of those, all by halogens or their atoms, had a stage for which no path to a stable product was found, and the other five were off by 0.8 eV on average (about 80%).", "In a random 44 steps with a whole barrier, a harder search from another seed moved that by a mean 0.04 eV (3%), and lowered no highest saddle by over 0.05 eV, but in two it found only a barrier 0.3 or 0.5 eV (5 or 48%) higher. Of eight with a partial or stray path, it lowered one by 1.05 eV (75% of those barriers' mean). Of 11 with no barrier, it gave a saddle in one. ", "Energies are electronic ones, extrapolated to no smearing, with no zero-point, thermal or entropy terms and no spin–orbit coupling. They hold for this slab and coverage, and the slab's size wasn't varied for this case.", "A surface that earlier steps prepared may not be in its lowest form. "], "doubts": ["In this step both of the molecule's halves form new bonds. A step in which one atom is taken and the rest escapes as a radical wasn't searched, and may be easier.", "In the surface before the step F74 lies 1.8 Å under Ge46, where it may not get directly from the gas.", "Some of these results are doubtful; see the notes after them."], "reacting_bonds": {"mechanism_searched": "The reacting Ge atom gains Cl, and the Ge atom from which it parts gains Cl.", "site_and_mechanism": "directly", "bonds_to_form": ["Ge46–Cl75", "Ge37–Cl76"], "bonds_to_break": ["Cl75–Cl76", "Ge46–Ge37"]}, "outcome": "One saddle was found on the path. At the saddle the atoms of one new bond are still 3.8 Å apart. The molecule's second half reaches its atom only as the structure relaxes, on a stretch where no other spin state was tried. It may well land elsewhere, or escape.", "values": [{"quantity": "barrier", "definition": "The energy of the saddle less that of the path's start.", "eV": {"r²SCAN+rVV10": 0.66, "HSE06-D3(BJ)": 0.98, "rev-vdW-DF2": 0.53, "RPBE": 0.77, "ωB97M-V": 1.45}, "agreement": "The slab's 4 methods with dispersion span 0.92 eV, or 139% of r²SCAN+rVV10's value.", "zero_point_term_to_add_eV": {"r²SCAN+rVV10": -0.01}}, {"quantity": "saddle's energy from the gas", "definition": "The energy of the saddle less that of the reactants apart. It's negative where the saddle lies below the gas's level.", "eV": {"r²SCAN+rVV10": 0.41, "HSE06-D3(BJ)": 0.76, "rev-vdW-DF2": 0.33, "RPBE": 0.97, "ωB97M-V": 1.22}, "agreement": "The slab's 4 methods with dispersion agree on the sign, and span 0.89 eV, or 217% of r²SCAN+rVV10's value. RPBE, without dispersion, has the same sign as r²SCAN+rVV10.", "zero_point_term_to_add_eV": {"r²SCAN+rVV10": 0.01}}, {"quantity": "reverse barrier", "definition": "The energy of the saddle less that of the path's end.", "eV": {"r²SCAN+rVV10": 2.1, "HSE06-D3(BJ)": 2.22, "rev-vdW-DF2": 1.81, "RPBE": 1.77, "ωB97M-V": 2.75}, "agreement": "The slab's 4 methods with dispersion span 0.94 eV, or 45% of r²SCAN+rVV10's value.", "zero_point_term_to_add_eV": {"r²SCAN+rVV10": -0.02}}, {"quantity": "largest rise", "definition": "Each method's own largest rise from one state to a later one, between the reactants and the products, among the states that it calculated. In r²SCAN+rVV10 it's from the path's start to the saddle.", "eV": {"r²SCAN+rVV10": 0.66, "HSE06-D3(BJ)": 0.98, "rev-vdW-DF2": 0.53, "RPBE": 0.97, "ωB97M-V": 1.45}, "agreement": "The slab's 4 methods with dispersion span 0.92 eV, or 139% of r²SCAN+rVV10's value.", "zero_point_term_to_add_eV": {"r²SCAN+rVV10": -0.01}}, {"quantity": "adsorption energy", "definition": "The energy of the path's start less that of the reactants apart. It's negative where the gas binds, before it reacts. Only places near the reacting sites were searched.", "eV": {"r²SCAN+rVV10": -0.26, "HSE06-D3(BJ)": -0.22, "rev-vdW-DF2": -0.2, "RPBE": 0.2, "ωB97M-V": -0.23}, "agreement": "The slab's 4 methods with dispersion agree on the sign, and span 0.06 eV, or 23% of r²SCAN+rVV10's value. RPBE, without dispersion, has the opposite sign to r²SCAN+rVV10.", "zero_point_term_to_add_eV": {"r²SCAN+rVV10": 0.02}}, {"quantity": "reaction energy", "definition": "The energy of the path's end less that of the reactants apart. It's negative where the step releases energy. The product is the minimum in which this path ends, and may not be the lowest.", "eV": {"r²SCAN+rVV10": -1.7, "HSE06-D3(BJ)": -1.45, "rev-vdW-DF2": -1.47, "RPBE": -0.79, "ωB97M-V": -1.54}, "agreement": "The slab's 4 methods with dispersion agree on the sign, and span 0.25 eV, or 15% of r²SCAN+rVV10's value. RPBE, without dispersion, has the same sign as r²SCAN+rVV10.", "zero_point_term_to_add_eV": {"r²SCAN+rVV10": 0.03}}, {"quantity": "reaction energy to the lowest product found", "definition": "The same equation's energy, to the lowest product of a separate search over sites and conformers, which a learned potential proposed and DFT relaxed. No path to that product was calculated. This case's series take this value. Its route or site: directly. In it Ge40 is bonded to Cl76, Ge49, Ge50 and Ge31; Ge46 is bonded to F73, F64, Cl75, Ge37 and Cl76; Cl75 is bonded to Ge46; Cl76 is bonded to Ge40 and Ge46.", "eV": {"r²SCAN+rVV10": -1.87, "HSE06-D3(BJ)": -1.57, "rev-vdW-DF2": -1.62, "RPBE": -0.79, "ωB97M-V": -1.69}, "agreement": "The slab's 4 methods with dispersion agree on the sign, and span 0.30 eV, or 16% of r²SCAN+rVV10's value. RPBE, without dispersion, has the same sign as r²SCAN+rVV10."}], "rate_constants": {"about": "log₁₀ of rates in s⁻¹ over one saddle at one site, by harmonic transition-state theory. Each takes its method's energies, and r²SCAN+rVV10's quantum vibrations of the atoms that the zero-point terms cover, with those under 50 cm⁻¹ raised to that. The spread is that of the methods with dispersion. It isn't the whole error, since tunnelling, other paths, anharmonic motion and the other atoms' entropy are left out. None is given where a barrier is too low for the theory, or from a molecule that the method binds by under 3kT. They haven't been checked against measurements, and aren't rates of growth or etching.", "tables": [{"of": "From the gas over the saddle. It's for a free site and an ideal gas at 1 Torr, and holds while adsorbed molecules mostly desorb again. None is given where they would mostly fill the site.", "rates": [{"celsius": 25, "log10_per_second": {"r²SCAN+rVV10": -5.2, "HSE06-D3(BJ)": -11.2, "rev-vdW-DF2": -3.9, "RPBE": -14.7, "ωB97M-V": -18.9}, "spread_in_decades": 15.0}, {"celsius": 250, "log10_per_second": {"r²SCAN+rVV10": -1.9, "HSE06-D3(BJ)": -5.3, "rev-vdW-DF2": -1.2, "RPBE": -7.3, "ωB97M-V": -9.7}, "spread_in_decades": 8.5}, {"celsius": 600, "log10_per_second": {"r²SCAN+rVV10": 0.0, "HSE06-D3(BJ)": -2.1, "rev-vdW-DF2": 0.4, "RPBE": -3.3, "ωB97M-V": -4.7}, "spread_in_decades": 5.1}]}, {"of": "From the path's start over the saddle. The molecule can desorb instead, so this doesn't rank gases by how readily they react.", "rates": [{"celsius": 25, "log10_per_second": {"r²SCAN+rVV10": 1.0, "HSE06-D3(BJ)": -4.3, "rev-vdW-DF2": 3.3, "RPBE": null, "ωB97M-V": -12.3}, "spread_in_decades": 15.6}, {"celsius": 250, "log10_per_second": {"r²SCAN+rVV10": 5.8, "HSE06-D3(BJ)": 2.7, "rev-vdW-DF2": 7.1, "RPBE": null, "ωB97M-V": -1.8}, "spread_in_decades": 8.9}, {"celsius": 600, "log10_per_second": {"r²SCAN+rVV10": 8.3, "HSE06-D3(BJ)": null, "rev-vdW-DF2": null, "RPBE": null, "ωB97M-V": null}}]}, {"of": "Backwards from the path's end over the saddle.", "rates": [{"celsius": 25, "log10_per_second": {"r²SCAN+rVV10": -22.5, "HSE06-D3(BJ)": -24.5, "rev-vdW-DF2": -17.5, "RPBE": -16.8, "ωB97M-V": -33.5}, "spread_in_decades": 16.0}, {"celsius": 250, "log10_per_second": {"r²SCAN+rVV10": -7.3, "HSE06-D3(BJ)": -8.4, "rev-vdW-DF2": -4.4, "RPBE": -4.0, "ωB97M-V": -13.5}, "spread_in_decades": 9.1}, {"celsius": 600, "log10_per_second": {"r²SCAN+rVV10": 0.8, "HSE06-D3(BJ)": 0.2, "rev-vdW-DF2": 2.5, "RPBE": 2.8, "ωB97M-V": -2.9}, "spread_in_decades": 5.4}]}]}, "notes": ["In ωB97M-V the atoms' moments differ much from r²SCAN+rVV10's in the saddle."], "states": {"about": "All of these are r²SCAN+rVV10's, unless a key names another method. An atom's number is its place in the cell, and a bonded neighbour is any atom within about 1.3 times the sum of the covalent radii, which at a saddle can be a mere contact. Energies count from the surface before the step, with any arriving gas far away. An imaginary wavenumber is from DFT's curvature along a direction that the optimiser's model gave, so its size is a lower limit. Bader's charges are left out where their basins were doubtful, and on a slab with covalent bonds between like atoms, where their signs can mislead. Löwdin's are on another scale, and are too positive by the electrons that their orbitals miss, as their mean shows. A slab's gap and edges are those of the whole thin slab at its k-points, surface states and underside included, so they aren't the material's own. Those points omit Γ, so they can overstate even the slab's gap, and serve only to compare states. Where a molecule has no bound empty level, its LUMO is a state of its box. The dipole is the whole cell's, and is positive where its positive end is on top.", "in_order": [{"state": "the surface before the step", "is": "a minimum", "lengths_Å": {"Ge46–Ge37": 2.43}, "bonded_neighbours_Å": {"Ge37": "Ge52 2.42, Ge47 2.42, Ge46 2.43, Ge28 2.49", "Ge46": "F64 1.73, F73 1.75, F74 2.31, Ge37 2.43, Ge40 2.43"}, "loewdin_charges_e": {"Ge37": -0.08, "Ge46": 1.14, "mean of all atoms": 0.03}, "gap_eV": {"r²SCAN+rVV10": 1.49, "HSE06-D3(BJ)": 1.86}, "band_edges_from_the_vacuum_eV": {"r²SCAN+rVV10": {"highest_filled": -7.54, "lowest_empty": -6.05}, "HSE06-D3(BJ)": {"highest_filled": -7.86, "lowest_empty": -6.0}}, "dipole_e_Å": -1.97}, {"state": "the arriving gas", "is": "a molecule of Cl₂", "lengths_Å": {"Cl75–Cl76": 1.99}, "bonded_neighbours_Å": {"Cl75": "Cl76 1.99", "Cl76": "Cl75 1.99"}, "loewdin_charges_e": {"Cl75": 0.05, "Cl76": 0.05, "mean of all atoms": 0.05}, "homo_lumo_gap_eV": {"r²SCAN+rVV10": 3.47, "HSE06-D3(BJ)": 4.75}}, {"state": "the path's start", "is": "a minimum", "energy_eV": -0.26, "lengths_Å": {"Ge46–Cl75": 4.18, "Ge37–Cl76": 4.27, "Cl75–Cl76": 1.99, "Ge46–Ge37": 2.44}, "bonded_neighbours_Å": {"Ge37": "Ge47 2.42, Ge52 2.42, Ge46 2.44, Ge28 2.51", "Ge46": "F64 1.73, F73 1.75, F74 2.32, Ge40 2.43, Ge37 2.44", "Cl75": "Cl76 1.99", "Cl76": "Cl75 1.99"}, "loewdin_charges_e": {"Ge37": -0.07, "Ge46": 1.12, "Cl75": 0.05, "Cl76": 0.06, "mean of all atoms": 0.03}, "gap_eV": {"r²SCAN+rVV10": 1.49, "HSE06-D3(BJ)": 1.86}, "dipole_e_Å": -1.89}, {"state": "the saddle", "is": "a saddle", "energy_eV": 0.41, "lengths_Å": {"Ge46–Cl75": 3.83, "Ge37–Cl76": 2.69, "Cl75–Cl76": 2.26, "Ge46–Ge37": 3.09}, "angles_deg": {"Cl76–Cl75–Ge46": 33, "Ge37–Ge46–Cl75": 90, "Cl75–Cl76–Ge37": 167, "Ge46–Ge37–Cl76": 46}, "imaginary_wavenumber_per_cm": 61, "bonded_neighbours_Å": {"Ge37": "Ge52 2.42, Ge47 2.43, Ge28 2.54, Cl76 2.69", "Ge46": "F64 1.71, F73 1.75, Cl76 2.28, Ge40 2.44", "Cl75": "Cl76 2.26", "Cl76": "Cl75 2.26, Ge46 2.28, Ge37 2.69"}, "loewdin_charges_e": {"Ge37": -0.03, "Ge46": 1.19, "Cl75": -0.16, "Cl76": 0.17, "mean of all atoms": 0.03}, "gap_eV": {"r²SCAN+rVV10": 1.21, "HSE06-D3(BJ)": 1.6}, "dipole_e_Å": -2.08}, {"state": "the path's end", "is": "a minimum", "energy_eV": -1.7, "lengths_Å": {"Ge46–Cl75": 2.11, "Ge37–Cl76": 2.22, "Cl75–Cl76": 3.28, "Ge46–Ge37": 4.31}, "bonded_neighbours_Å": {"Ge37": "Cl76 2.22, Ge52 2.40, Ge47 2.43, Ge28 2.50", "Ge46": "F73 1.74, F64 1.74, Cl75 2.11, Ge40 2.49", "Cl75": "Ge46 2.11", "Cl76": "Ge37 2.22"}, "loewdin_charges_e": {"Ge37": 0.21, "Ge46": 1.21, "Cl75": -0.13, "Cl76": -0.14, "mean of all atoms": 0.03}, "gap_eV": {"r²SCAN+rVV10": 1.33, "HSE06-D3(BJ)": 1.74}, "dipole_e_Å": -1.9, "other_bonds_since_the_reactants": "Ge46–F74 parted"}]}, "structures": {"about": "Positions in Å of the reacting groups and the atoms that hold them, with the vacuum along +z. The minima and saddles are r²SCAN+rVV10's. The slab is periodic in its plane, so two bonded atoms may be printed a cell apart.", "the path's start": "Ge28 2.04 8.06 11.74; Ge37 1.98 8.21 14.24; Ge40 6.05 8.27 14.17; Ge46 4.05 7.63 15.39; Ge47 1.96 10.55 14.85; Ge52 -0.06 7.05 14.85; F64 4.07 8.59 16.83; F73 4.19 6.01 16.02; F74 4.04 6.27 13.51; Cl75 3.41 5.72 19.05; Cl76 1.79 6.36 18.09", "the saddle": "Ge28 2.06 8.04 11.77; Ge37 2.06 8.09 14.30; Ge40 6.10 8.36 14.13; Ge46 4.64 7.49 15.89; Ge47 2.03 10.46 14.85; Ge52 -0.10 7.09 14.77; F64 5.01 8.41 17.30; F73 5.36 5.93 16.20; F74 4.16 6.25 13.84; Cl75 2.55 5.91 18.68; Cl76 2.58 6.85 16.63", "the path's end": "Ge28 2.06 8.02 11.68; Ge37 1.78 8.15 14.17; Ge40 6.04 8.30 14.38; Ge46 5.26 7.80 16.69; Ge47 2.10 10.47 14.84; Ge52 -0.28 7.09 14.77; F64 6.83 8.33 17.23; F73 5.40 6.07 16.80; F74 4.64 6.28 13.82; Cl75 4.00 8.57 18.19; Cl76 2.69 6.86 15.73"}, "notes_on_the_results": {"doubts": ["By the path's end, Ge46–F74 parted too. The equation doesn't show that, and the energies include it."]}, "run_times": ["r²SCAN+rVV10 relaxation, with the learned potential PET-MAD choosing the steps, 13 runs (72 to 76 atoms): 61 to 192 s each on 16 vCPUs (AMD EPYC, Intel Xeon).", "r²SCAN+rVV10 single point, with a search for lower electronic states, 19 runs (72 to 76 atoms): 102 to 514 s each on 16 vCPUs (AMD EPYC, Intel Xeon, Intel Xeon 6975P-C, Intel Xeon Platinum 8488C).", "search for the lowest product with the learned potential PET-MAD and D3(BJ), 2 runs (74 to 76 atoms): 159 to 300 s each on 16 vCPUs (AMD EPYC).", "r²SCAN+rVV10 relaxation of a molecule in the DFT code, with the learned potential PET-MAD choosing the steps, 2 runs (2 atoms): 16 to 18 s each on 8 vCPUs (AMD EPYC).", "r²SCAN+rVV10 single point of a molecule in the DFT code, with a search for lower electronic states, 2 runs (2 atoms): 18 s each on 8 vCPUs (AMD EPYC).", "relaxations with the learned potential PET-MAD and D3(BJ) (74 atoms): 151 s on 8 vCPUs (AMD EPYC).", "search for the step's paths with the learned potential PET-MAD and D3(BJ), 2 runs (76 atoms): 2,108 to 2,372 s each on 16 vCPUs (AMD EPYC, Intel Xeon).", "starts for a second search with the learned potential PET-MAD and D3(BJ), 2 runs (76 atoms): 252 to 356 s each on 8 vCPUs (AMD EPYC).", "searches for saddles and their ends with a learned potential, and not DFT, 2 runs (76 atoms): 60 to 180 s each on one shared H100.", "rev-vdW-DF2 single point of a molecule in the DFT code, with a search for lower electronic states (2 atoms): 14 s on 8 vCPUs (AMD EPYC).", "RPBE single point of a molecule in the DFT code, with a search for lower electronic states (2 atoms): 6 s on 8 vCPUs (AMD EPYC).", "HSE06-D3(BJ) single point of a molecule in the DFT code, with a search for lower electronic states (2 atoms): 15 s on 8 vCPUs (AMD EPYC).", "rev-vdW-DF2 single point, with a search for lower electronic states, 4 runs (74 to 76 atoms): 92 to 206 s each on 16 vCPUs (AMD EPYC, Intel Xeon).", "RPBE single point, with a search for lower electronic states, 4 runs (74 to 76 atoms): 73 to 564 s each on 16 vCPUs (AMD EPYC, Intel Xeon).", "HSE06-D3(BJ) single point, with a search for lower electronic states, 3 runs (74 to 76 atoms): 26 to 28 s each on one H100.", "r²SCAN+rVV10 force constants by finite differences in the DFT code, 9 runs (74 to 76 atoms): 584 to 2,703 s each on 16 vCPUs (AMD EPYC, Intel Xeon, Intel Xeon Platinum 8488C).", "r²SCAN+rVV10 force constants by finite differences in the DFT code (2 atoms): 26 s on 8 vCPUs (AMD EPYC).", "r²SCAN+rVV10 search for saddles and their ends in the DFT code, with the learned potential PET-MAD choosing the steps (76 atoms): 11,311 s on 16 vCPUs (AMD EPYC).", "HSE06-D3(BJ) single point, with a search for lower electronic states (74 atoms): 1,448 s on 16 vCPUs (Intel Xeon).", "rev-vdW-DF2 single points on 3 structures in the DFT code, with a search for lower electronic states, 2 runs (76 atoms): 355 to 636 s each on 16 vCPUs (AMD EPYC, Intel Xeon).", "RPBE single points on 3 structures in the DFT code, with a search for lower electronic states, 2 runs (76 atoms): 258 to 308 s each on 16 vCPUs (AMD EPYC, Intel Xeon).", "HSE06-D3(BJ) single points on 3 structures in the DFT code, with a search for lower electronic states, 2 runs (76 atoms): 71 to 73 s each on one H100.", "single points of a molecule or a capped cluster in HSE06-D3(BJ), ωB97M-V, r²SCAN+rVV10, in a triple-zeta basis, in the DFT code, 2 runs (2 to 25 atoms): 4 to 104 s each on 8 vCPUs (AMD EPYC, Intel Xeon).", "single points of a molecule or a capped cluster in HSE06-D3(BJ), ωB97M-V, r²SCAN+rVV10, in a triple-zeta basis, in the DFT code, 3 runs (27 atoms): 46 to 97 s each on 16 vCPUs (Intel Xeon).", "search for open lines to the bond with the learned potential PET-MAD and D3(BJ) (76 atoms): 499 s on 16 vCPUs (AMD EPYC).", "r²SCAN+rVV10 search for a direct attack in the DFT code, with the learned potential PET-MAD choosing the steps (76 atoms): 967 s on 16 vCPUs (Intel Xeon).", "first guesses at the step's saddles with the learned potential PET-MAD and D3(BJ) (76 atoms): 437 s on 16 vCPUs (AMD EPYC).", "relaxations with a learned potential, and not DFT (76 atoms): 19 s on one shared H100.", "search for an intact product with the learned potential PET-MAD and D3(BJ) (76 atoms): 364 s on 16 vCPUs (AMD EPYC).", "ωB97M-V single point, with a search for lower electronic states, 2 runs (74 to 76 atoms): 60 to 62 s each on one H100.", "ωB97M-V single point of a molecule in the DFT code, with a search for lower electronic states (2 atoms): 20 s on 8 vCPUs (AMD EPYC).", "ωB97M-V single points on 3 structures in the DFT code, with a search for lower electronic states (76 atoms): 493 s on one H100."]}